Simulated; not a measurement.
{"formula": "Ca4NiO6", "space_group": "R-3c", "property": "point defect", "of": {"defect": "Li on Ca's site", "site": ["Ca", "6a", 0, 0, 0.25]}, "method": {"name": "HSE06 supercell at one k-point, with the atoms held where r²SCAN left them after a search in PBEsol, and corrected for its size", "program": "VASP 6.6.1, with our DFT code for the band gap and the permittivities, and pydefect 0.10.1 for the correction", "known_error": "Only two deep acceptors' levels were checked, which were 0.06 and 0.13 eV deeper than measured; it binds localised holes less deeply than our study in r²SCAN, by up to 2 eV in the widest gaps."}, "notes": ["In such a compound of Ni, HSE06's gap may be too wide as well as too narrow, and the levels' depths err with it.", "The remaining notes are on the crystal's structure and ground state.", "The gap in r²SCAN is typically 20 to 30% too narrow, by our tests."], "caution": "Some of these results are doubtful; see the notes after them.", "values": {"host_band_gap_eV": 3.04, "stable_charges": [1, -1], "transition_levels": [{"charges": "+1/-1", "above_valence_band_eV": 0.83, "below_conduction_band_eV": 2.21}]}, "structure": {"cell": {"a": 9.093, "c": 11.075}, "sites": [["Ca", "6a", 0, 0, 0.25], ["Ca", "18e", 0.3714, 0, 0.25], ["Ni", "6b", 0, 0, 0], ["O", "36f", 0.0296, 0.1846, 0.4006]], "relaxed_in": "r²SCAN", "starting_structure": "a guess, made by putting other elements into another crystal's structure, and relaxing or resizing it with learned potentials"}, "ground_state": {"method": "r²SCAN", "program": "our DFT code", "energy_above_hull_meV_per_atom": 0, "magnetic_order": "none"}, "notes_on_the_results": {"notes": ["Charges from +1 to −1 were calculated, in a supercell of 88 atoms whose images lie 11.1 Å apart. There, at one mean-value k-point, away from Γ, VASP relaxed ten defect structures with PBEsol, and then, with r²SCAN, the best at each charge that the defect held. A relaxation stops, often at its first step in the second functional, once it is predicted to gain under 4 meV more in the first or 8 meV in the second, and that gain is counted. One that runs out of steps may have up to 50 meV left. The size correction (after Kumagai and Oba) uses a static permittivity of 15.2 to 16.2 by axis. Of two sites it is on the one that is lowest at a charge of −1, by 1.01 eV in PBEsol. Its other charges were started only there, and on another site its levels may differ.", "VASP then ran HSE06 on three of the defect's structures and on the perfect cell, with the atoms held. Those are the states that were stable in r²SCAN or might become so, and the hybrid hasn't tested any other charge. The valence-band top is the perfect cell's highest level, moved by r²SCAN's step from its k-point to the true top, and the gap of 3.0 eV is HSE06's by our DFT code.", "As the Fermi level rises through the gap, the defect's charge goes from +1 to −1. (+1/−1) lies 0.83 eV above the valence-band top and 2.21 eV below the conduction-band bottom. It takes more than one electron at once (negative U), and there the charge 0 lies 0.16 eV higher.", "Counting from the valence-band top, the study from r²SCAN's energies, in the same gap, has (+1/0) at 0.72 eV; (0/−1) at 0.77 eV. That study's energy at a charge of 0 isn't plain r²SCAN's, whose self-interaction tends to spread a carrier. The trapped hole's energy is taken from its orbital, as calculated in the same structure without that carrier.", "At a charge of −1, it has 6 O at 2.19 to 2.26 Å and 2 Ni at 2.69 to 2.73 Å, where Ca had 6 O at 2.28 Å and 2 Ni at 2.77 Å. At a charge of +1, it has 5 O at 1.96 to 2.08 Å and 1 Ni at 2.39 Å, where Ca had 6 O at 2.28 Å and 2 Ni at 2.77 Å (of which 1 Ni is now 3.15 Å away and 1 O is now 2.61 Å away), and lies 0.4 Å off the site, and one O atom has moved 0.8 Å towards the defect's site, and two O have formed a bond of 1.50 Å.", "At a charge of +1, HSE06 leaves a force of 0.9 eV/Å, net of any in the perfect cell, on an atom, so that state might gain up to some tenths of an eV by relaxing. With self-interaction taken out, the study in r²SCAN traps a hole 0.77 eV from the valence-band top, at a charge of 0. Methods can differ by half an eV or more on such a carrier, even on one structure.", "This Li has no valence electron left to give once the defect's charge is −1, so at +1 the further holes are on the host's atoms. Only the nearest neighbours are listed, so longer bonds may be left out. The host's Ni may turn high-spin beside a defect, which wasn't sought, so lower states may have been missed."]}, "run_times": {"this_property": ["Our DFT code, r²SCAN single point (22 atoms, 32 k-points): 10 s on 4 vCPUs (Intel Xeon).", "Our DFT code, HSE06 single point (22 atoms, 32 k-points): 48 s on 16 vCPUs (Intel Xeon).", "Our DFT code, r²SCAN single point with band energies (22 atoms, 108 k-points, bands at 4 k-points): 24 s on 4 vCPUs (Intel Xeon).", "Our DFT code, r²SCAN DFPT Γ-point phonons, permittivity and Born charges with their ground state (22 atoms, 54 k-points, further k-points of its own for the field's response): 97 s on 16 vCPUs (Intel Xeon).", "pydefect, finite-size charge corrections, 15 runs: 2 to 3 s each on 4 vCPUs (AMD EPYC), summing to 34 s.", "Its runs, timed or not, include those on the perfect crystal, and the semilocal search for the defect's structures."]}}